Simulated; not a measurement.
{"formula": "RaGaAtO6", "space_group": "P312", "property": "relaxed structure and formation energy", "method": {"name": "r²SCAN", "program": "our DFT code", "known_error": "On oxides and halides in our tests, it missed measured formation enthalpies by 0.07 eV per atom and volumes by 1% on average."}, "notes": ["A learned potential took the relaxation's first steps, and DFT finished it. No distortion of lower symmetry was looked for, except any that an order of spins or orbitals brings, so the crystal may be unstable against one.", "The values with spin–orbit coupling rest on a further run, with no atom moved. All the others leave it out. In our tests on six compounds, our DFT code and VASP differed by 0.01 eV per atom on average in the coupling's effect on the formation energy.", "The hull is built from a list of measured and predicted phases of these elements, in the same method. Most of those were relaxed by a learned potential and then loosely by DFT, which in a few left the potential's cell as it was.", "Our list of phases has no other structure of this formula, so none was compared.", "Nearly all the compounds of At and Ra from which the hull is built are copies of like elements' compounds, so a missing competing phase is likelier than usual.", "Spin–orbit coupling, left out unless a result names it, is strong in At. In our r²SCAN tests it raised four astatides' formation energies by 0.2 eV per At atom, lowered KAtF₄'s by as much, and narrowed the astatides' gaps by up to 0.9 eV.", "The gap in r²SCAN is typically 20 to 30% too narrow, by our tests."], "values": {"formation_energy_eV_per_atom": -1.419, "energy_above_hull_meV_per_atom": 63, "band_gap_eV": 1.53, "gap_is_direct": false, "least_direct_gap_eV": 1.63, "density_g_per_cm3": 6.8, "volume_Å3_per_atom": 16.34, "magnetic_order": "none", "formation_energy_with_spin_orbit_eV_per_atom": -1.335, "band_gap_with_spin_orbit_eV": 1.5, "least_direct_gap_with_spin_orbit_eV": 1.61, "dimensions_of_bonding": 3, "is_polar": false, "nearest_neighbours_Å": {"At–O": 2.0, "Ga–O": 2.0, "Ra–O": 2.78}, "neighbours": {"Ra": "6 O at 2.78 Å [RaO₆ octahedron, angles 80 to 100°; 6 more O at 3.75 Å]", "Ga": "6 O at 2.00 Å [GaO₆ octahedron, angles 80 to 100°]", "At": "6 O at 2.00 Å", "O": "1 Ga at 2.00 Å, 1 At at 2.00 Å (Ga–O–At 100°) and 1 Ra at 2.78 Å"}, "lowest_mixture_of_other_formulas": [{"formula": "RaAt2O6", "space_group": "C2/c", "share_of_atoms": 0.458, "formation_energy_eV_per_atom": -1.084, "structure_is_by_analogy": true}, {"formula": "Ra2Ga6O11", "space_group": "Pnnm", "share_of_atoms": 0.352, "formation_energy_eV_per_atom": -2.333, "structure_is_by_analogy": true}, {"formula": "O2", "space_group": "C2/m", "share_of_atoms": 0.102, "formation_energy_eV_per_atom": -0.028, "structure_is_from": "the Materials Project"}, {"formula": "Ra5At2O12", "space_group": "Pnma", "share_of_atoms": 0.088, "formation_energy_eV_per_atom": -1.831, "structure_is_by_analogy": true}], "energy_above_that_mixture_meV_per_atom": 63}, "structure": {"cell": {"a": 5.313, "c": 6.015}, "sites": [["Ra", "1a", 0, 0, 0], ["Ga", "1d", "1/3", "2/3", 0.5], ["At", "1f", "2/3", "1/3", 0.5], ["O", "6l", 0.0007, 0.3886, 0.6891]], "relaxed_in": "r²SCAN", "before_relaxation": {"source": "a guess, made by putting other elements into another crystal's structure, with its cell estimated from like compounds, by learned potentials and a fit to DFT's volumes", "space_group": "P312", "cell": {"a": 5.375, "c": 5.784}, "sites": [["Ra", "1a", 0, 0, 0], ["Ga", "1d", "1/3", "2/3", 0.5], ["At", "1f", "2/3", "1/3", 0.5], ["O", "6l", 0.008, 0.395, 0.6996]]}}, "notes_on_the_results": {"notes": ["Through its 6 O, Ra shares corners with 6 Ga and 6 At. Through its 6 O, Ga shares edges with 3 At, and corners with 6 Ra. Through its 6 O, At shares edges with 3 Ga, and corners with 6 Ra.", "The formation energy is relative to bcc Ra, α-Ga, solid At₂ (a calculated form, as the solid has never been made) and O₂ molecules.", "The relaxed crystal is itself among the listed phases, one built by analogy with a form of BaGaIO₆.", "Astatine and radium have no stable isotopes, so this crystal is radioactive.", "No moments survive from a start with parallel spins.", "The band gap is indirect, from a point near k = (0.12, 0.12, 0.07) to Γ. The least direct gap lies at Γ. Here k is in the reciprocal axes of the conventional cell."]}, "run_times": {"relaxation_and_ground_state": ["The learned potential PET-MAD, first guess at the structure, which DFT may not use (9 atoms): 11 s on 4 vCPUs (Intel Xeon).", "Our DFT code, r²SCAN single point, 3 runs (9 atoms): from 10 s (4×4×4 k-mesh) to 35 s (81 k-points, spin-polarised) on 4 vCPUs (Intel Xeon), summing to 58 s.", "Our DFT code, r²SCAN relaxation (9 atoms, 81 k-points, 12 steps): 78 s on 4 vCPUs (Intel Xeon).", "Our DFT code, r²SCAN single point with band energies, 2 runs (9 atoms, 81 k-points): 16 s (bands at 15 k-points) and 21 s (bands at 67 k-points) on 4 vCPUs (Intel Xeon).", "Our DFT code, r²SCAN+SOC single point with band energies (9 atoms, 4×4×4 k-mesh, bands at 11 k-points): 60 s on 4 vCPUs (Intel Xeon).", "Together these used 16 vCPU-minutes."]}}